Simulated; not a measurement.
{"material": "rutile TiO₂ with 1 Pb for Ti and 2 F for O in 8 formula units, in the lowest arrangement found, stress-free", "wanted": "its permittivity, soft modes and gap, as a capacitor's dielectric", "series": ["rutile TiO₂ with 1 M for Ti and 2 F for O in 8 formula units, in the lowest arrangement found, stress-free: M changes", "rutile TiO₂ with 1 Pb for Ti in 8 formula units, made neutral, in the lowest arrangement found, stress-free: what makes it neutral changes", "rutile TiO₂ with n times 1 Pb for Ti and 2 F for O, in the lowest arrangement found, stress-free: the share changes"], "method": "Plane-wave PAW DFT in VASP 6.6.1 (a patched build, r10), at 0 K and without spin, in a neutral periodic cell, Ti₇PbO₁₄F₂. It has a cutoff of 600 eV, mostly the GW potentials, a correction for Pulay stress, and 16 k-points, moved a quarter of a step off Γ. The learned potential PET-MAD relaxed all 29 distinct arrangements of the added and missing atoms. It then searched for distortions from 203 shaken starts, and PBEsol relaxed its lowest minimum. The arrangements had two searches, of which the second and longer favoured symmetric ones, and replaced the first only if PBEsol put it 3 meV per formula unit lower. Each functional relaxed the atoms and the lattice itself, and went on downhill wherever a vibration at Γ was unstable, alone or with a strain, whose stiffness was taken from the learned potential. So only distortions with this cell's period were tried. Force constants are by central differences: along all 69 directions in PBEsol, and along the soft and polar ones (11 in r²SCAN+rVV10 and 11 in the LDA) in the others, with PBEsol's between the rest. Optical permittivities and Born charges are by perturbation theory, which VASP doesn't have for meta-GGAs. So each permittivity that is labelled r²SCAN+rVV10 has that functional's structure and forces, but PBEsol's optical part and Born charges on that structure. For fields of 1 MV/cm, the atoms are relaxed at fixed strain under the field's forces on their zero-field Born charges, with the symmetry that the field leaves. Gaps are on a finer mesh through Γ. A hybrid's is for the r²SCAN+rVV10 structure, as PBEsol's gap there plus the hybrid's change from it on a coarse mesh. The dielectric-dependent hybrid is PBE0 with its share of exact exchange set to 1 over PBEsol's mean optical permittivity there.", "definitions": "Permittivities are relative and at fixed strain, for one domain with classical ions at 0 K, and have no part from moving walls, hopping defects or carriers. a, b and c are the conventional axes of the ideal rutile structure, as this cell deforms them. Where it shears them, values along a, b and c are along the three perpendicular directions that lie nearest to them. A mean is a third of the trace. A numerical range is for every force constant being 0.1 eV/Å² stiffer or softer, and a permittivity is given as over a value where a direction that carries a dipole is too flat to resolve. The permittivity between two fields is the change in electric displacement over the change in field, each applied to the relaxed cell. An axis's soft mode is the lowest transverse vibration that gives at least a tenth of the ions' permittivity along it, or else the one that gives most. Where several give about a tenth, a slight change in the forces can change which that is. A negative frequency is an imaginary one. A polar distortion is one that allows a polarisation which the ions on their ideal sites wouldn't, and may be only a dopant's off-centring. Shifts are from the nearest ideal sites, less the anions' mean shift. Their polarisation has no part from the electrons, and includes that of the atoms that move around a dopant or vacancy, which isn't ferroelectricity. Space groups hold within 0.012 Å, and coordinations are Hoppe's effective ones. A cell's framework is the bonds of the cations on Ti's sites, up to 1.3 times each one's mean length. The cell counts as its phase while it keeps most of the ideal framework's bonds, gains few others, and keeps roughly its shape, so it may be tilted, distorted, or rebuilt around a dopant.", "known_errors": ["Against measurements, where the first method is judged by marks that were set beforehand. In these checks alone, a cell with any polar distortion counts as having a 1/ε of 0, since none of the measured crystals is ferroelectric.", "1/ε of rutile, anatase, SnO₂ and GeO₂ at room temperature, in r²SCAN+rVV10, PBEsol and the LDA: 7 values are off by a mean 27%, 31% and 21%, or with signs −23%, −31% and −19% (mark 20%). That misses.", "1/ε of rutile, titanates and BaZrO₃ under 50 K, in r²SCAN+rVV10, PBEsol and the LDA: 6 values are off by a mean 32%, 49% and 31%, or with signs −27%, −49% and −2.7% (mark 20%). That misses.", "1/ε between undoped oxides or their axes, in r²SCAN+rVV10, PBEsol and the LDA: 20 changes are off by 23%, 24% and 26% of their mean size (mark 50%); the sign is right in 20, 20 and 20 of 20 (mark 80%). That passes. Scored again afterwards, with each polar cell's own permittivity: 20 changes are off by 24%, 26% and 26% of their mean size; the sign is right in 20, 19 and 20 of 20.", "1/ε with doping or alloying, in rutile, perovskites and MgO, where Al in rutile has only a sign, in r²SCAN+rVV10, PBEsol and the LDA: 7 changes are off by 132%, 122% and 136% of their mean size (mark 50%); the sign is right in 8, 5 and 7 of 10 (mark 80%). That misses. Scored again afterwards, with each polar cell's own permittivity: 7 changes are off by 62%, 72% and 63% of their mean size; the sign is right in 8, 6 and 7 of 10.", "SrTiO₃'s permittivity between ±1 MV/cm at room temperature, from a fit that is probably extrapolated, and which of two directions in rutile a field lowers more, in r²SCAN+rVV10, PBEsol and the LDA: 1 value is off by 39%, 54% and 17%, or with signs 39%, 54% and 17% (mark 30%); the sign is right in 1, 1 and 1 of 1 (mark 100%). That misses.", "Undoped oxides' soft modes at room temperature, in r²SCAN+rVV10, PBEsol and the LDA: 11 values are off by a mean 17%, 27% and 15%, or with signs −14%, −27% and −9% (mark 15%). That misses.", "Undoped oxides' lattice constants at room temperature, in r²SCAN+rVV10, PBEsol and the LDA: 12 values are off by a mean 0.2%, 0.3% and 1.2%, or with signs −0.2%, −0.3% and −1.2% (mark 0.5%). That passes.", "Undoped oxides' optical permittivity, which for the first method is PBEsol's on its structure, in r²SCAN+rVV10, PBEsol and the LDA: 7 values are off by a mean 15%, 16% and 15%, or with signs 15%, 16% and 15% (mark 10%). That misses.", "Undoped oxides' gaps, mostly optical ones, in HSE06, the dielectric-dependent hybrid, r²SCAN+rVV10, PBEsol and the LDA: 18 values are off by a mean 8%, 6%, 29%, 42% and 40%, or with signs −2.6%, 3.0%, −29%, −42% and −40% (mark 10%); 11 changes are off by 38%, 20%, 38%, 48% and 43% of their mean size (mark 50%); the sign is right in 10, 11, 10, 9 and 10 of 11 (mark 80%). That passes.", "Undoped rutile TiO₂ is much too soft here. Its permittivity in r²SCAN+rVV10 is about 270 along a and 440 along c, against a measured 90 and 167 at room temperature, and 115 and 251 at 4 K (Samara and Peercy). So it probably turns polar too readily with strain or dopants. In PBEsol even the stress-free crystal distorts, by its vibration at (½, ½, ¼), which the real one doesn't.", "A ferroelectric cell's permittivity is that of one frozen domain. So a dopant or strain that makes it more polar can lower it here, and yet raise it at room temperature, by bringing the Curie point nearer. No such permittivity has a check against measurements.", "A finer k-mesh moved a soft mode's force constant by up to 0.1 eV/Å² in rutile, anatase and SrTiO₃, which is about 3% of a permittivity of 100, and 30% of one of 1,000. Equivalent axes can differ by as much. Four cases were repeated whole on finer meshes, which moved their gaps by under 1%.", "In the first 63 repeats in Quantum ESPRESSO, with other potentials, PBEsol's 1/ε differed by a median 3%. Soft crystals differed more: KTaO₃'s permittivity was about 330 here and 2,500 there, and BaO's 109 and 75.", "A doped cell is one arrangement, and not an average over them. So the arrangement, and the cell's shape, can decide the sign of a change, and of a trend with the share.", "The learned potential slightly favours polar forms. Of the first 135 cells that were searched again from another seed, two ended lower, by 1 and 4 meV per formula unit. "], "static_permittivity_along_a_b_c": {"r²SCAN+rVV10": [34.4, 34.4, 33.9], "PBEsol": [36.5, 36.5, 36.3], "LDA": [31.8, 31.8, 32.1]}, "mean_static_permittivity": {"r²SCAN+rVV10": 34.2, "PBEsol": 36.4, "LDA": 31.9}, "principal_static_permittivities": {"r²SCAN+rVV10": [14.8, 33.9, 54.0], "PBEsol": [15.0, 36.3, 57.9], "LDA": [14.6, 32.1, 48.9]}, "optical_permittivity_along_a_b_c": {"PBEsol on the r²SCAN+rVV10 structure": [5.82, 5.82, 6.39], "PBEsol": [5.74, 5.74, 6.32], "LDA": [5.89, 5.89, 6.49]}, "along b (the most polarisable axis in PBEsol)": {"static_permittivity's_numerical_range": {"r²SCAN+rVV10": [33.9, 35.0], "PBEsol": [35.8, 37.2], "LDA": [31.3, 32.3]}, "permittivity_between_fields_of_±1_MV_per_cm": {"r²SCAN+rVV10": 34.3, "PBEsol": 36.3, "LDA": 31.6}, "polarisation_gained_in_each_field_uC_per_cm2": {"r²SCAN+rVV10": [2.96, 2.94], "PBEsol": [3.15, 3.1], "LDA": [2.72, 2.7]}, "energy_stored_in_each_field_J_per_cm3": {"r²SCAN+rVV10": [1.48, 1.46], "PBEsol": [1.57, 1.54], "LDA": [1.36, 1.35]}}, "soft_mode_along_a_b_c_per_cm": {"r²SCAN+rVV10": [211, 211, 206], "PBEsol": [201, 201, 108], "LDA": [211, 211, 233]}, "its_share_of_the_ions'_permittivity": {"r²SCAN+rVV10": [0.38, 0.38, 0.15], "PBEsol": [0.39, 0.39, 0.14], "LDA": [0.26, 0.26, 0.22]}, "the_cell's_lowest_and_highest_optical_vibration_per_cm": {"PBEsol": [56, 831]}, "gap_eV": {"r²SCAN+rVV10": 2.22, "PBEsol": 2.06, "LDA": 1.88, "HSE06": 3.08, "dielectric-dependent hybrid": 3.2}, "dielectric-dependent_hybrid's_share_of_exact_exchange": 0.166, "space_group": {"r²SCAN+rVV10": "Imm2, whose arrangement is itself polar", "PBEsol": "Imm2, whose arrangement is itself polar", "LDA": "Imm2, whose arrangement is itself polar"}, "a_b_c_A": {"r²SCAN+rVV10": [4.951, 4.951, 2.991], "PBEsol": [4.991, 4.991, 2.972], "LDA": [4.917, 4.917, 2.957]}, "angles_deg": {"r²SCAN+rVV10": [90.0, 90.0, 80.2], "PBEsol": [90.0, 90.0, 79.4], "LDA": [90.0, 90.0, 80.2]}, "volume_per_formula_unit_A3": {"r²SCAN+rVV10": 36.12, "PBEsol": 36.38, "LDA": 35.22}, "mean_polar_shift_of_Ti_along_a_b_c_A": {"r²SCAN+rVV10": [-0.011, -0.011, 0.0], "PBEsol": [-0.017, -0.017, 0.0], "LDA": [-0.015, -0.015, 0.0]}, "polarisation_of_the_ions'_shifts_by_formal_charges_uC_per_cm2": {"r²SCAN+rVV10": 5.2, "PBEsol": 4.7, "LDA": 4.4}, "what_explains_them_in_r²SCAN+rVV10": {"by_element": {"Ti": {"mean_bond_A": 1.919, "shortest_bond_A": 1.816, "coordination": 5.3, "largest_shift_A": 0.57, "mean_PBEsol_born_charge_along_a_b_c_e": [5.41, 5.41, 6.08]}, "Pb": {"mean_bond_A": 2.415, "shortest_bond_A": 2.349, "coordination": 5.5, "largest_shift_A": 0.46, "mean_PBEsol_born_charge_along_a_b_c_e": [3.28, 3.28, 3.9]}, "O": {"largest_shift_A": 0.5, "mean_PBEsol_born_charge_along_a_b_c_e": [-2.76, -2.76, -2.99]}, "F": {"largest_shift_A": 0.34, "mean_PBEsol_born_charge_along_a_b_c_e": [-1.26, -1.26, -2.28]}}, "framework's_bonds": {"ideal": 48, "lost": 3, "new": 0}, "valence_edge": {"over_the_mean_potential_at_the_oxygen_cores_eV": 123.2, "elements'_shares": {"O": 0.52, "Pb": 0.31, "Ti": 0.16}}, "conduction_edge": {"over_the_mean_potential_at_the_oxygen_cores_eV": 125.42, "elements'_shares": {"Ti": 0.94, "O": 0.05}}}, "changes": {"from": "rutile TiO₂, stress-free", "1000 over the mean static permittivity": {"r²SCAN+rVV10": 26.1, "PBEsol": 25.4, "LDA": 27.3, "methods_agree_on_the_sign": "yes"}, "the permittivity between fields of ±1 MV/cm along the most polarisable axis": {"r²SCAN+rVV10": -269.7, "PBEsol": -378.7, "LDA": -240.4, "methods_agree_on_the_sign": "yes"}, "the gap, in eV": {"r²SCAN+rVV10": 0.01, "PBEsol": 0.19, "LDA": 0.04, "HSE06": -0.32, "dielectric-dependent hybrid": 0.2, "methods_agree_on_the_sign": "no"}}, "r²SCAN+rVV10_structure": {"cell_A": [[5.357, 5.357, 0.0], [4.508, -4.508, 0.0], [-4.933, -0.424, -5.983]], "fractional_positions": {"Ti": "0.4149 0.8847 0.7694; 0.1209 0.6263 0.2526; 0.8683 0.3737 0.7474; 0.1858 0.2612 0.5223; 0.6454 0.1153 0.2306; 0.6635 0.7388 0.4777; 0.5731 0.5000 0.0000", "Pb": "0.0591 0.0000 0.0000", "O": "0.3921 0.1906 0.7630; 0.3921 0.5724 0.7630; 0.4250 0.7418 0.4837; 0.1274 0.3678 0.3140; 0.1274 0.9463 0.3140; 0.1383 0.5000 0.0000; 0.8133 0.0537 0.6860; 0.8133 0.6322 0.6860; 0.9413 0.2582 0.5163; 0.6291 0.4276 0.2370; 0.3691 0.0000 0.0000; 0.6933 0.0000 0.0000; 0.6291 0.8094 0.2370; 0.8127 0.5000 0.0000", "F": "0.1037 0.7709 0.5419; 0.5618 0.2291 0.4581"}}, "run_times": ["a search with the learned potential PET-MAD, 3 runs (24 atoms): 101 to 167 s each on 16 vCPUs (AMD EPYC, Intel Xeon).", "a search with the learned potential PET-MAD, 3 runs (24 atoms): 168 to 207 s each on 32 vCPUs (AMD EPYC, Intel Xeon).", "PBEsol relaxation in VASP, 11 runs (24 atoms): 70 to 584 s each on 16 vCPUs (AMD EPYC, Intel Xeon).", "PBEsol forces on displaced atoms in VASP, 5 runs (24 atoms): 990 to 1,547 s each on 16 vCPUs (AMD EPYC, Intel Xeon).", "r²SCAN+rVV10 relaxation in VASP, 3 runs (24 atoms): 485 to 1,838 s each on 16 vCPUs (AMD EPYC, Intel Xeon).", "PBEsol permittivity and Born charges by perturbation theory in VASP, 3 runs (24 atoms): 890 to 1,709 s each on 16 vCPUs (AMD EPYC).", "r²SCAN+rVV10 forces on displaced atoms in VASP, 6 runs (24 atoms): 743 to 2,024 s each on 16 vCPUs (AMD EPYC, Intel Xeon).", "r²SCAN+rVV10 relaxation under constant forces in VASP, 2 runs (24 atoms): 1,169 to 1,393 s each on 16 vCPUs (AMD EPYC).", "r²SCAN+rVV10 levels on a fine mesh in VASP (24 atoms): 770 s on 16 vCPUs (AMD EPYC).", "PBEsol relaxation under constant forces in VASP, 2 runs (24 atoms): 237 to 280 s each on 16 vCPUs (AMD EPYC, Intel Xeon).", "PBEsol levels on a fine mesh in VASP, 4 runs (24 atoms): 302 to 506 s each on 16 vCPUs (AMD EPYC, Intel Xeon).", "LDA relaxation in VASP, 3 runs (24 atoms): 161 to 652 s each on 16 vCPUs (AMD EPYC, Intel Xeon).", "LDA forces on displaced atoms in VASP, 6 runs (24 atoms): 125 to 823 s each on 16 vCPUs (AMD EPYC, Intel Xeon).", "LDA permittivity and Born charges by perturbation theory in VASP (24 atoms): 1,085 s on 16 vCPUs (AMD EPYC).", "LDA relaxation under constant forces in VASP, 2 runs (24 atoms): 241 to 275 s each on 16 vCPUs (AMD EPYC).", "LDA levels on a fine mesh in VASP (24 atoms): 293 s on 16 vCPUs (AMD EPYC).", "HSE06 single point in VASP, 3 runs (24 atoms): 569 to 1,149 s each on 32 vCPUs (AMD EPYC).", "dielectric-dependent hybrid single point in VASP (24 atoms): 592 s on 32 vCPUs (AMD EPYC)."]}